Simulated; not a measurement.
{"formula": "TiMn2B4", "space_group": "Immm", "property": "relaxed structure and formation energy", "method": {"name": "r²SCAN", "program": "dft", "known_error": "On magnetic metals in our tests, it missed measured formation enthalpies by 0.08 eV per atom and volumes by 2% on average. Its competing phases and elements may have used any of our builds. Put on one zero, their energies agreed within 0.13 meV per atom in nine of ten, but about one magnetic run in fifty ended in another state."}, "notes": ["A learned potential took the relaxation's first steps, and DFT finished it. No distortion of lower symmetry was looked for, except any that an order of spins or orbitals brings, so the crystal may be unstable against one.", "The hull is built from a list of measured and predicted phases of these elements, in the same method. Most of those were relaxed by a learned potential and then loosely by DFT, which in a few left the potential's cell as it was.", "In our tests the cohesive energies of 22 transition metals missed by 0.4 eV per atom on average, and a compound carries its elements' errors in proportion.", "The states at the Fermi level are averaged over about 0.1 eV.", "A label such as B1 counts that element's sites, in the structure's order.", "Our list of phases has no other structure of this formula, so none was compared.", "r²SCAN can give a metal moments that are too large, or that the real one lacks, and can choose the wrong order."], "structure": {"cell": {"a": 2.978, "b": 3.111, "c": 12.845}, "sites": [["Ti", "2a", 0, 0, 0], ["Mn", "4j", 0.5, 0, 0.1874], ["B", "4i", 0, 0, 0.4313], ["B", "4j", 0.5, 0, 0.3573]], "relaxed_in": "r²SCAN", "before_relaxation": {"source": "a calculated one, made by putting other elements into a structure from the Materials Project or the Crystallography Open Database and relaxing it with the learned potential PET-OMat", "space_group": "Immm", "cell": {"a": 2.994, "b": 3.095, "c": 12.799}, "sites": [["Ti", "2a", 0, 0, 0], ["Mn", "4j", 0.5, 0, 0.1871], ["B", "4i", 0, 0, 0.4304], ["B", "4j", 0.5, 0, 0.3559]]}}, "values": {"formation_energy_eV_per_atom": -0.714, "energy_above_hull_meV_per_atom": 31, "cohesive_energy_eV_per_atom": 5.84, "band_gap_eV": 0.0, "states_at_fermi_level_per_eV_per_atom": 0.26, "unenhanced_sommerfeld_coefficient_mJ_per_K2_per_mol_of_atoms": 0.62, "density_g_per_cm3": 5.61, "volume_Å3_per_atom": 8.5, "magnetic_order": "ferromagnetic", "kind_of_order_is_decided_in_this_method": true, "net_moment_μB_per_formula_unit": 4.6, "dimensions_of_bonding": 3, "is_polar": false, "nearest_neighbours_Å": {"B–B": 1.77, "Mn–B": 2.18, "Ti–B": 2.33}, "neighbours": {"Ti": "12 B (8 at 2.33 and 4 at 2.40 Å), 4 Mn at 2.83 Å and 4 Ti (2 at 2.98 and 2 at 3.11 Å)", "Mn": "7 B (3 at 2.18 and 4 at 2.23 Å), 6 Mn (4 at 2.69 and 2 at 2.98 Å) and 2 Ti at 2.83 Å", "B1": "3 B at 1.77 Å, 2 Mn at 2.18 Å and 4 Ti at 2.33 Å", "B2": "2 B at 1.77 Å (115° apart), 5 Mn (1 at 2.18 and 4 at 2.23 Å) and 2 Ti at 2.40 Å"}, "lowest_mixture_of_other_formulas": [{"formula": "MnB", "space_group": "Pnma", "share_of_atoms": 0.571, "formation_energy_eV_per_atom": -0.468, "structure_is_from": "the Materials Project"}, {"formula": "TiB2", "space_group": "P6/mmm", "share_of_atoms": 0.429, "formation_energy_eV_per_atom": -1.115, "structure_is_from": "the Materials Project"}], "energy_above_that_mixture_meV_per_atom": 31}, "notes_on_the_results": {"notes": ["The formation energy is relative to ω-Ti (lower in r²SCAN than its usual form), antiferromagnetic δ-Mn (lower in r²SCAN than its usual form) and α-rhombohedral B.", "Its electrons could fill whole bands, but these overlap the next by at least 1.59 eV."]}, "run_times": {"relaxation_and_ground_state": ["r²SCAN single point, 9 runs (7 atoms): from 7 s (160 k-points, spin-polarised) to 17 s (675 k-points, spin-polarised, light settings) on 4 vCPUs (AMD EPYC), summing to 1.9 min.", "r²SCAN single point, 16 runs (spin-polarised): from 5 s (14 atoms, 360 k-points, light settings) to 34 s (28 atoms, 400 k-points, light settings) on 16 vCPUs (AMD EPYC), summing to 3.0 min.", "r²SCAN relaxation, 5 runs (spin-polarised): from 12 s (7 atoms, 675 k-points, 7 steps) to 25 s (14 atoms, 405 k-points, 8 steps) on 16 vCPUs (AMD EPYC), summing to 85 s.", "r²SCAN single point with band energies (7 atoms, 1,536 k-points, bands at 571 k-points, spin-polarised): 15 s on 16 vCPUs (AMD EPYC).", "Together these used 82 vCPU-minutes."]}}